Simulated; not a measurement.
{"formula": "AuGeP", "space_group": "C2", "property": "spin–orbit splittings at the band edges", "method": {"name": "r²SCAN with spin–orbit coupling", "program": "dft", "known_error": "In our tests on 11 semiconductors with no atom heavier than tellurium, r²SCAN's split-off energies were typically 5% under the measured ones (in Carrier and Wei, arXiv:cond-mat/0403409), while its gaps are usually too narrow, and its spin splittings have had only one test against measurement (Sakano et al., arXiv:1205.3005)."}, "notes": ["The bands, and so the gap, were made self-consistent with spin–orbit coupling, with no atom moved.", "Coordinates of k are in the reciprocal axes of the conventional cell."], "caution": "The crystal's structure or ground state is in some doubt; see the notes after the results.", "values": {"r²SCAN_gap_without_the_coupling_eV": 0.44, "r²SCAN_gap_with_the_coupling_eV": 0.38, "valence_top_at": "near k = (0.38, 0, −0.39)", "conduction_bottom_at": "near k = (0.55, 0, −0.69)", "valence_spin_splitting_meV": 93, "conduction_spin_splitting_meV": 80}, "structure": {"cell": {"a": 7.347, "b": 6.091, "c": 6.162, "beta": 119.51}, "sites": [["Au", "4c", 0.2456, 0, 0.2577], ["Ge", "4c", 0.1901, 0.381, 0.0845], ["P", "4c", 0.1723, 0.1295, 0.579]], "relaxed_in": "r²SCAN", "starting_structure": "a guess, made by putting other elements into another crystal's structure, and relaxing or resizing it with learned potentials"}, "ground_state": {"method": "r²SCAN", "program": "dft", "energy_above_hull_meV_per_atom": 35, "magnetic_order": "none"}, "notes_on_the_results": {"notes": ["Without the coupling, neither edge is a threefold level that lies clear of the other bands, so no split-off energy is given.", "Spins at the valence edge: the band's two branches lie 93 meV apart, with their spins roughly along [3 0 2]. The edge is a valley away from the k-points at which time reversal makes them meet, so it has no linear coefficient. Of such points the band comes nearest to the edge at the zone-boundary point k = (0.5, 0.5, −0.5), 101 meV lower, near which its branches part by 2αk, with α of 1.23 eV Å roughly along [0 3 −1], 0.18 roughly along [2 0 −1], and next to nothing at right angles to both.", "Spins at the conduction edge: the band's two branches lie 80 meV apart, with their spins roughly along [1 0 0]. The edge is a valley away from the k-points at which time reversal makes them meet, so it has no linear coefficient.", "The remaining notes are on the crystal's structure and ground state.", "The crystal lies 35 meV per atom above another structure of this formula, one from our own calculations in space group Cc.", "In r²SCAN, a gap as narrow as this crystal's is often half the real one, or less."]}, "run_times": {"this_property": ["r²SCAN+SOC single point with band energies (6 atoms, 147 k-points, with a search for the band edges over many further k-points): 27 s on 16 vCPUs (AMD EPYC)."]}}